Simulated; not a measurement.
{"formula": "VRu", "space_group": "Pm-3m", "property": "surface energy and work function", "of": {"face": "(1 0 0)", "terminations": ["Ru, with V at 1.50 Å beneath it as cut", "V, with Ru at 1.50 Å beneath it as cut"]}, "method": {"name": "r²SCAN on a slab", "program": "dft", "known_error": "In our r²SCAN tests on four faces of Fe and Ni, work functions were 0.25 to 1.0 eV too low, and Fe's mean surface energy matched measurement; other magnets' are untested."}, "notes": ["Those differ slightly, which adds to the error of any difference between the runs, and can by itself fail a check.", "The slab was started in the crystal's magnetic order, and no other was tried at the face.", "The surface stress is rough: in our test on one face of a metal, it went from 0.8 to 1.9 N/m with the mesh and the thickness.", "The moments are sizes, for each element's outermost atoms, however deep those lie. Each is within a sphere whose radius is about 0.4 of its atom's shortest bond, so a change in that bond at the face changes the value by that alone.", "The cut breaks 44.6 V–Ru (2.60 Å), 11.1 Ru–Ru (3.00 Å) and 11.1 V–V (3.00 Å) bonds per nm², for the two new faces together.", "The slab's two sides differ, so its energy and stress are their means, and any pair of numbers is in the order of the terminations.", "The slab is bare and stoichiometric. A learned potential (PET-OMat) chose its cut and starting positions, from which r²SCAN relaxed it, with its middle held. A reconstruction may have been missed, and no other thickness was tried.", "The remaining notes are on the crystal's structure and ground state.", "A real form can lie above another if it is made at high pressure or temperature. DFT can also misrank two forms, as r²SCAN puts rutile above anatase, and hcp Co above bcc.", "r²SCAN can give a metal moments that are too large, or that the real one lacks, and can choose the wrong order."], "structure": {"cell": {"a": 2.996}, "sites": [["V", "1a", 0, 0, 0], ["Ru", "1b", 0.5, 0.5, 0.5]], "relaxed_in": "r²SCAN", "starting_structure": "a measured one from the Crystallography Open Database", "slab": {"atoms": 10, "thickness_A": 15.0, "surface_cell": {"a": 3.0, "b": 3.0, "gamma": 90.0}}}, "values": {"mean_surface_energy_J_per_m2": 2.64, "work_function_eV": [4.1, 3.58], "mean_tensile_surface_stress_averaged_over_directions_N_per_m": 2.6, "outer_atoms_move_out_from_slab_middle_A": [{"Ru": -0.23}, {"V": 0.01}], "moment_within_spheres_of_topmost_atoms_μB": [{"V": 0.32}, {"V": 2.02}], "their_moment_within_spheres_in_the_crystal_μB": [{"V": 0.93}, {"V": 0.93}]}, "ground_state": {"method": "r²SCAN", "program": "dft", "energy_above_hull_meV_per_atom": 17, "magnetic_order": "ferromagnetic"}, "notes_on_the_results": {"notes": ["Another cut of this face gives 2.97 J/m².", "The remaining notes are on the crystal's structure and ground state.", "The crystal's relaxation began in space group P4/mmm with 2 atoms in the primitive cell, and ended within 0.03 Å of the higher symmetry of space group Pm-3m.", "Another structure of this formula, one from OQMD in space group Pmma, lies 6 meV per atom below the crystal."]}, "run_times": {"this_property": ["The learned potential PET-OMat, first guess at the structure, which DFT may not use (2 atoms): 7 s on 4 vCPUs (AMD EPYC).", "The learned potential PET-OMat, screening and relaxations of candidate slabs, 3 runs (at most 96 atoms): from 17 s (1 face) to 64 s (7 faces) on 16 vCPUs, summing to 1.8 min.", "r²SCAN relaxation in a fixed cell, 4 runs (spin-polarised, cell with vacuum): from 24 s (10 atoms, 169 k-points, 4 steps) to 4.2 min (28 atoms, 45 k-points, 8 steps) on 16 vCPUs (AMD EPYC), summing to 5.8 min.", "r²SCAN single point, 7 runs (spin-polarised): from 11 s (4 atoms, 3,718 k-points) to 3.8 min (28 atoms, 104 k-points, cell with vacuum) on 16 vCPUs (AMD EPYC), summing to 7.5 min.", "r²SCAN single point, 3 runs (2 atoms, spin-polarised): from 31 s (7,942 k-points) to 49 s (7,657 k-points) on 4 vCPUs (AMD EPYC), summing to 2.0 min.", "r²SCAN relaxation in a fixed cell (14 atoms, 81 k-points, spin-polarised, cell with vacuum, 5 steps): 3.7 min on 16 vCPUs (AMD EPYC).", "Together these used 5.2 vCPU-hours.", "These runs were for 5 cuts of its faces together."]}}